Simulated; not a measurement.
{"formula": "FeRh4ZnIn2", "space_group": "P4/mmm", "property": "magnetic ground state among collinear orders", "method": {"name": "r²SCAN", "program": "dft", "known_error": "On metals of V to Ni other than oxides and halides in our tests, it told rightly whether a magnet has a net moment or is an antiferromagnet in 82 of 96, made strong magnets' net moments 14% too large on average, and gave moments to 13 of 22 that have no magnetic order. Its competing phases and elements may have used any of our builds. Put on one zero, their energies agreed within 0.13 meV per atom in nine of ten, but about one magnetic run in fifty ended in another state."}, "notes": ["The moments are spins alone, and a site's is that within a sphere whose radius is about 0.4 of its atom's shortest bond.", "Moments that are too large can reverse the polarisation's sign, as they do in iron.", "r²SCAN puts the magnetic metals Cr, Fe and Co too low in energy beside many of their compounds, so one that has been made can seem unstable, most of all where that element is among its competing phases.", "In our tests r²SCAN made most magnetic metals' net moments too large, a few by over half. A weak moment can be several times too large, and even a large one may not be real."], "caution": "Some of these results are doubtful; see the notes after them.", "structure": {"cell": {"a": 4.383, "c": 6.205}, "sites": [["Fe", "1a", 0, 0, 0], ["Rh", "4i", 0, 0.5, 0.248], ["Zn", "1d", 0.5, 0.5, 0.5], ["In", "1b", 0, 0, 0.5], ["In", "1c", 0.5, 0.5, 0]], "relaxed_in": "r²SCAN", "starting_structure": "a calculated one from the Open Quantum Materials Database"}, "values": {"magnetic_order": "ferromagnetic", "kind_of_order_is_decided_in_this_method": true, "net_moment_μB_per_formula_unit": 4.53, "magnetisation_T": 0.44, "site_moments_μB": {"Fe": 3.48, "Rh": 0.33}, "spin_polarisation_at_fermi_level_percent": -16, "list_of_orders": [{"order": "parallel spins", "energy_meV_per_magnetic_atom": 0}, {"order": "spins opposed in none of the Fe–Fe pairs at 4.38 Å and 1/6 at 6.20 Å", "energy_meV_per_magnetic_atom": 34}, {"order": "spins opposed in none of the Fe–Fe pairs at 4.38 Å and 1/3 at 6.20 Å", "energy_meV_per_magnetic_atom": 58}, {"order": "spins opposed in all of the Fe–Fe pairs at 4.38 Å and none at 6.20 Å", "energy_meV_per_magnetic_atom": 113}]}, "ground_state": {"method": "r²SCAN", "program": "dft", "energy_above_hull_meV_per_atom": 16}, "notes_on_the_results": {"notes": ["By their coarse meshes of k-points, the list's energies can be several meV off.", "The polarisation is averaged over about 0.1 eV, and is negative since it favours the minority spin.", "This is the lowest state found from nine collinear starts. The list's distances and energies, per Fe, are from rougher runs with fewer k-points, on the structure relaxed from parallel spins. With the full k-points, and relaxed only where that promised a gain, the best other state of short period (spins opposed in none of the pairs at 4.38 Å and 1/3 at 6.20 Å) lies 55 meV per Fe higher. An order that turns over less often, as with two layers up and two down, or unevenly, as with one spin in four, lies closer to parallel spins, at +34 meV per Fe in the rougher runs, but isn't counted as the best other state. The list leaves out further states, from +130 up."]}}